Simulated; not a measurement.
{"formula": "Cs4Zr3Se14", "space_group": "C2/c", "property": "Bader charges", "method": {"name": "r²SCAN+rVV10, with Bader's analysis of the density", "program": "our DFT code", "known_error": "In our tests on over 100 crystals, our DFT code's and VASP's mean charges of an element differed by 0.01 e in the median, and by about 0.3 e at most, in perchlorates, where our DFT code's match a calculation with all the electrons."}, "notes": ["Sites are numbered by element in the order of the structure's list, and are given only where an element's atoms differ by 0.05 e or more.", "A Bader charge is not an oxidation state: in a salt it's usually smaller, and in an alloy it also counts how the atoms share the space.", "Our own script averages the atoms' charges, and gives any maximum of the density on a bond between two like atoms of a non-metal or metalloid to those atoms.", "The remaining notes are on the crystal's structure and ground state.", "The gap in r²SCAN+rVV10 is typically 20 to 30% too narrow, by our tests."], "structure": {"cell": {"a": 22.662, "b": 8.846, "c": 14.317, "beta": 110.75}, "sites": [["Cs", "8f", 0.0613, 0.2506, 0.1526], ["Cs", "8f", 0.2043, 0.3223, 0.61], ["Zr", "4e", 0, 0.744, 0.25], ["Zr", "8f", 0.1674, 0.2517, 0.9155], ["Se", "8f", 0.0414, 0.3353, 0.6007], ["Se", "8f", 0.0637, 0.9126, 0.4222], ["Se", "8f", 0.0807, 0.4821, 0.8704], ["Se", "8f", 0.1015, 0.1439, 0.7159], ["Se", "8f", 0.1464, 0.0537, 0.3951], ["Se", "8f", 0.1749, 0.483, 0.3352], ["Se", "8f", 0.2185, 0.2807, 0.1058]], "relaxed_in": "r²SCAN+rVV10", "starting_structure": "a measured one from the Crystallography Open Database"}, "values": {"mean_charges_e": {"Cs": 0.81, "Zr": 1.96, "Se": -0.65}, "charges_of_unlike_sites_e": {"Se1": -0.6, "Se2": -0.54, "Se3": -0.61, "Se4": -0.54, "Se5": -0.59, "Se6": -0.59, "Se7": -1.11}, "mean_basin_volumes_Å3": {"Cs": 38.2, "Zr": 13.4, "Se": 33.9}}, "ground_state": {"method": "r²SCAN+rVV10", "program": "our DFT code", "energy_above_hull_meV_per_atom": 0, "magnetic_order": "none"}, "run_times": {"this_property": ["Our DFT code, r²SCAN+rVV10 single point with Bader charges (42 atoms, 36 k-points): 47 s on 16 vCPUs (AMD EPYC)."]}}